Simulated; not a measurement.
{"film": "amorphous HfO₂", "gas": "N₂", "method": "Plane-wave PAW DFT in VASP 6.6.1, at Γ, in fixed periodic cells with one neutral molecule or atom of the gas. The learned potential PET-MAD-S 1.6, with D3, proposed the sites and paths, and chose the optimiser's steps. Any structure here was then relaxed on r²SCAN+rVV10's own forces, with a cutoff of 400 eV and VASP's standard PAW datasets for most non-metals. Those settings also gave the vibrations, and leave multiple bonds such as N₂'s about 1% too long. Energies are single points at those structures, with more accurate datasets and a cutoff of 600 eV, in r²SCAN+rVV10, rev-vdW-DF2, PBE0-D3(BJ) and r²SCAN. The last lacks long-range dispersion, and any of them may prefer another site or path than the first's. Spin is assumed to be absent. Energies have no zero-point or thermal term, unless they say so.", "cells": "The film is modelled by 6 periodic cells, with no surface, which were chosen from 12 for a low energy and a wide gap. First the learned potential PET-MAD-S 1.6 quenched them from the melt at a median of about 70 K/ps, with springs to keep hot anions from pairing. r²SCAN, in an earlier build of our DFT code, then aged each by keeping whichever of over 100 local disturbances lowered it, and r²SCAN+rVV10 relaxed it to zero stress. This case tried 5 of them, with their atoms relaxed again in VASP.", "check_against_measurements": "This case has no verdict of its own. r²SCAN+rVV10's medians, with zero-point energy, were compared with measurements by marks that were set beforehand. For He, Ne, H₂, O₂, Ar and N₂ in plain, melt-quenched amorphous SiO₂ they're 0.07 eV from silica glass's heats of solution on average, and five bind too strongly. That passes the mark of 0.1 eV, but is 64% of their mean size, so it shows little more than that they're small. SiO₂ of ordinary density that was built by bond switching does the same.", "known_errors": "These are in r²SCAN+rVV10, with percentages of the values' mean size. A case's cells scatter by 0.12 eV (33%) on average, as a standard deviation, so a median of five is itself rough. In cells of 22 films, nearly all of light elements, eight k-points, relaxing at the final settings, or single points in a second code (our DFT code) each moved the value by at most 0.006 eV (under 2%) on average, as did eight copies of the cell with one molecule, in the learned potential. A harder search from another seed found a site more than 0.05 eV lower in 1 of 30 cells, by 0.38 eV (57% of that one).", "film_alone": {"atoms_in_a_cell": {"Hf": 36, "O": 72}, "density_g_per_cm3": 9.67, "median_gap_at_Γ_eV": {"r²SCAN+rVV10": 4.43, "rev-vdW-DF2": 3.94, "PBE0-D3(BJ)": 6.33, "r²SCAN": 4.45}}, "definitions": "A cell's energy of solution is that of moving one molecule or atom from the vacuum to the lowest site found in that cell, and is negative where it binds. The gas has to stay whole, with no new covalent bond, though it may bind to a metal's ion, and H₂O, NH₃, HF and H₂ to any cation. The potential relaxed it from dozens of starts in each cell, and r²SCAN+rVV10 from the lowest few of those. A real film also has rare sites that cells so small lack, which could hold the first of a gas more tightly. The gas's vibrations are harmonic, with the film held. One whose force constant is negative or under 0.05 eV/Å² is listed as soft, and is raised to that wherever it's used. The film's strain energy is that of its atoms as they stand, with the gas taken away, minus the relaxed film's. Two of the film's atoms count as bonded up to 0.33 Å beyond their covalent radii's sum, but not a metal to a metal, Si or Ge, nor two cations that only share an edge. A bond is listed as broken or made only if their distance also changes by more than 0.5 Å.", "cells_with_a_value": 5, "doubts": ["Some of these results are doubtful; see the notes after them."], "free_gas_in_r²SCAN+rVV10": {"bonds_Å": [1.111], "wavenumbers_per_cm": [2500]}, "median_energy_of_solution_eV": {"r²SCAN+rVV10": 1.33, "rev-vdW-DF2": 1.47, "PBE0-D3(BJ)": 1.51, "r²SCAN": 1.73}, "methods_with_dispersion_agree": {"on_the_sign": true, "spread_eV": 0.18, "as_a_percent_of_r²SCAN+rVV10's": 14}, "r²SCAN+rVV10's_median_with_the_gas's_zero-point_energy_eV": 1.41, "by_cell": {"cell 1": {"energy_above_the_free_gas_eV": {"r²SCAN+rVV10": 1.63, "rev-vdW-DF2": 1.77, "PBE0-D3(BJ)": 1.81, "r²SCAN": 2.04}, "r²SCAN+rVV10": {"zero-point_energy_above_the_free_gas's_eV": 0.1, "gas's_wavenumbers_per_cm": [220, 270, 340, 380, 440, 2470], "gas's_bonds_Å": [1.11], "nearest_contacts_Å": "N···O 2.23, N···Hf 2.26, N···Hf 2.32, N···O 2.41, N···O 2.41, N···O 2.41", "gas's_Bader_charge": -0.16, "from_its_centre_to_the_untouched_film's_nearest_atom_Å": 1.96, "film's_largest_move_Å": "O 0.41", "film's_strain_energy_eV": 0.69, "film's_bonds_changed": "none", "gas's_atoms_from_its_centre_Å": "N 0.19 -0.19 0.48; N -0.19 0.19 -0.48", "film's_atoms_within_4_Å_of_that_centre": "O 1.00 -2.11 -0.34; O -1.12 -2.20 0.66; O 1.60 1.64 1.16; O -0.56 2.64 0.05; O -2.57 0.58 -0.59; Hf -1.34 1.72 -1.67; Hf 0.81 -2.01 1.79; O -1.57 0.99 2.15; O 0.68 1.83 -2.22; O 2.70 -1.17 1.07; Hf 0.00 2.25 2.28; O 1.45 -1.15 -2.75; Hf 1.47 2.91 -0.63; O 0.28 -0.47 3.29; O -1.63 -0.18 -2.97; O 3.27 0.16 -0.91; Hf 2.71 -1.78 -1.21; Hf -2.80 -1.43 -1.54; O -1.10 -2.49 -2.27; Hf -0.42 -3.58 -0.67; Hf -3.51 0.21 1.26; Hf 3.50 0.84 1.18"}}, "cell 2": {"energy_above_the_free_gas_eV": {"r²SCAN+rVV10": 1.86, "rev-vdW-DF2": 2.15, "PBE0-D3(BJ)": 1.81, "r²SCAN": 2.25}, "r²SCAN+rVV10": {"zero-point_energy_above_the_free_gas's_eV": 0.1, "gas's_wavenumbers_per_cm": [240, 260, 350, 360, 390, 2450], "gas's_bonds_Å": [1.112], "nearest_contacts_Å": "N···O 2.26, N···O 2.32, N···Hf 2.33, N···O 2.46, N···O 2.48, N···O 2.49", "gas's_Bader_charge": -0.16, "from_its_centre_to_the_untouched_film's_nearest_atom_Å": 1.79, "film's_largest_move_Å": "O 1.28", "film's_strain_energy_eV": 0.95, "part_of_that_which_stays_once_the_film_is_relaxed_without_the_gas_eV": 0.36, "film's_bonds_changed": {"broken": {"Hf–O": 6}, "made": {"Hf–O": 6}}, "gas's_atoms_from_its_centre_Å": "N -0.49 -0.25 -0.09; N 0.49 0.25 0.09", "film's_atoms_within_4_Å_of_that_centre": "O 0.54 -2.30 0.21; O -0.03 2.45 0.02; O 0.88 -0.13 2.49; O 1.09 1.28 -2.09; O -2.41 0.67 1.20; O -1.83 0.81 -2.01; Hf -2.77 -0.31 -0.59; O 0.50 -1.44 -2.46; Hf 2.18 2.14 -0.42; Hf 0.42 -2.10 2.24; O 3.18 0.23 -0.68; O -2.05 -1.79 -1.85; Hf -1.59 2.56 1.37; Hf -0.93 2.73 -1.92; Hf -0.53 -3.07 -1.58; Hf 2.32 -0.43 -2.61; O 2.44 1.96 1.69; O -1.49 -1.74 2.84; Hf -0.73 -0.16 -3.58; O 2.54 -1.96 1.77; Hf 3.18 0.13 2.15; O -3.40 -1.80 0.73; O -2.49 2.96 -0.58; O -0.83 2.16 3.21; Hf 2.41 -3.14 -0.04"}}, "cell 3": {"energy_above_the_free_gas_eV": {"r²SCAN+rVV10": 0.48, "rev-vdW-DF2": 0.64, "PBE0-D3(BJ)": 0.6, "r²SCAN": 0.88}, "r²SCAN+rVV10": {"zero-point_energy_above_the_free_gas's_eV": 0.07, "gas's_wavenumbers_per_cm": [150, 210, 260, 290, 330, 2460], "gas's_bonds_Å": [1.113], "nearest_contacts_Å": "N···O 2.50, N···Hf 2.53, N···O 2.58, N···O 2.61, N···O 2.61, N···O 2.66", "gas's_Bader_charge": -0.08, "from_its_centre_to_the_untouched_film's_nearest_atom_Å": 2.47, "film's_largest_move_Å": "O 0.16", "film's_strain_energy_eV": 0.22, "film's_bonds_changed": "none", "gas's_atoms_from_its_centre_Å": "N 0.51 -0.18 0.15; N -0.51 0.18 -0.15", "film's_atoms_within_4_Å_of_that_centre": "O 0.69 0.53 -2.44; O -1.67 -1.57 1.39; O 0.71 2.63 0.47; O -1.24 1.03 2.26; O 0.91 -2.60 0.61; O -2.03 -1.07 -1.81; Hf 1.12 2.21 -1.58; O 1.38 0.62 2.60; Hf -2.42 0.97 -1.59; O 2.72 1.37 -0.51; O -0.96 2.41 -1.92; Hf 2.44 1.82 1.43; Hf -0.93 2.90 1.73; O -2.39 2.55 0.21; Hf 0.09 -2.46 2.54; O -3.54 -0.01 -0.18; Hf -2.92 -2.03 -0.09; Hf -2.66 -0.37 2.71; O -1.69 -3.41 -0.99; Hf -1.07 -2.49 -2.89; O -0.85 -1.14 3.71"}}, "cell 4": {"energy_above_the_free_gas_eV": {"r²SCAN+rVV10": 1.18, "rev-vdW-DF2": 1.25, "PBE0-D3(BJ)": 1.46, "r²SCAN": 1.59}, "r²SCAN+rVV10": {"zero-point_energy_above_the_free_gas's_eV": 0.08, "gas's_wavenumbers_per_cm": [160, 240, 270, 340, 390, 2450], "gas's_bonds_Å": [1.113], "nearest_contacts_Å": "N···O 2.36, N···Hf 2.36, N···O 2.41, N···O 2.42, N···O 2.53, N···Hf 2.54", "gas's_Bader_charge": -0.13, "from_its_centre_to_the_untouched_film's_nearest_atom_Å": 1.87, "film's_largest_move_Å": "O 1.10", "film's_strain_energy_eV": 0.95, "part_of_that_which_stays_once_the_film_is_relaxed_without_the_gas_eV": 0.17, "film's_bonds_changed": {"broken": {"Hf–O": 6}, "made": {"Hf–O": 6}}, "gas's_atoms_from_its_centre_Å": "N -0.05 0.40 -0.39; N 0.05 -0.40 0.39", "film's_atoms_within_4_Å_of_that_centre": "O -0.03 2.44 0.79; O 0.64 -0.78 -2.38; O 0.46 0.37 2.63; O -2.34 -0.51 -1.39; O -1.82 -2.01 0.89; Hf 0.38 1.44 -2.47; Hf -1.01 -1.16 2.57; O 2.26 1.28 -1.53; O 2.73 -1.23 -0.53; Hf -1.21 -1.54 -2.68; O 0.81 -2.27 2.37; O -2.63 0.05 2.15; O 0.50 -3.35 -0.35; Hf 0.89 2.30 2.47; O 2.71 1.78 1.46; O -0.78 2.96 -1.83; Hf -3.46 -0.84 0.43; Hf 2.18 -2.79 0.78; O 3.01 -0.99 1.92; Hf 3.68 0.46 0.17; O -1.26 0.75 -3.48; Hf 2.71 -0.68 -2.54; Hf -1.37 3.63 -0.01"}}, "cell 5": {"energy_above_the_free_gas_eV": {"r²SCAN+rVV10": 1.33, "rev-vdW-DF2": 1.47, "PBE0-D3(BJ)": 1.51, "r²SCAN": 1.73}, "r²SCAN+rVV10": {"zero-point_energy_above_the_free_gas's_eV": 0.08, "gas's_wavenumbers_per_cm": [190, 210, 260, 320, 370, 2420], "gas's_bonds_Å": [1.116], "nearest_contacts_Å": "N···O 2.34, N···O 2.45, N···Hf 2.50, N···O 2.50, N···O 2.59, N···O 2.61", "gas's_Bader_charge": -0.15, "from_its_centre_to_the_untouched_film's_nearest_atom_Å": 2.18, "film's_largest_move_Å": "O 0.35", "film's_strain_energy_eV": 0.49, "film's_bonds_changed": "none", "gas's_atoms_from_its_centre_Å": "N -0.08 -0.07 0.55; N 0.08 0.07 -0.55", "film's_atoms_within_4_Å_of_that_centre": "O 2.16 -1.03 0.80; O -1.66 1.26 -1.55; O -0.61 -2.47 1.03; O 1.41 2.23 -1.18; O 1.93 1.56 1.51; O -2.85 -0.17 0.80; O -1.55 1.32 2.17; Hf 0.18 1.41 -2.66; Hf 2.86 0.91 -0.35; Hf -2.32 1.97 0.29; O 0.94 -2.54 -1.48; O -2.15 -1.62 -1.64; Hf 1.39 -2.84 0.35; O -0.61 3.07 0.61; O 2.37 0.07 -2.18; O -0.05 -0.59 -3.20; Hf -2.57 -2.20 0.24; Hf 0.14 2.31 2.54; Hf 2.05 -0.46 2.73; O 0.62 0.70 3.72; Hf 1.85 -1.71 -3.07; O 0.84 -1.93 3.39"}}}, "notes_on_the_results": {"doubts": ["The gas broke up or bonded to the film in 60 of the learned potential's 1256 relaxations to a site. Those runs are left out. Many starts force it into tight places, so that share isn't a likelihood. Such a reaction could hold it more tightly, or carry it through in another form."]}, "run_times": ["r²SCAN+rVV10 relaxation and vibrations of the free gas, in VASP (2 atoms): 443 s on 16 vCPUs (Intel Xeon).", "single points in r²SCAN+rVV10, then rev-vdW-DF2, then r²SCAN, then PBE0-D3(BJ), in VASP, 16 runs (2 to 110 atoms): 156 to 4,540 s each on 16 vCPUs (AMD EPYC, Intel Xeon).", "r²SCAN+rVV10 relaxation of the film alone, in VASP, 14 runs (108 atoms): 237 to 1,965 s each on 16 vCPUs (AMD EPYC, Intel Xeon).", "the search for sites and paths with the learned potential PET-MAD-S 1.6, 5 runs (110 atoms): 6,561 to 11,372 s each on 16 vCPUs (AMD EPYC, Intel Xeon).", "r²SCAN+rVV10 relaxation of the gas at a site, in VASP, 10 runs (110 atoms): 259 to 566 s each on 16 vCPUs (AMD EPYC, Intel Xeon).", "r²SCAN+rVV10 search for the saddle at a top, in VASP, 49 runs (110 atoms): 538 to 4,022 s each on 16 vCPUs (AMD EPYC, Intel Xeon).", "r²SCAN+rVV10 relaxations from both sides of the highest top, in VASP, 5 runs (110 atoms): 915 to 2,863 s each on 16 vCPUs (AMD EPYC, Intel Xeon).", "single points in r²SCAN+rVV10, in VASP, 10 runs (108 atoms): 390 to 710 s each on 16 vCPUs (AMD EPYC, Intel Xeon).", "r²SCAN+rVV10 vibrations of the gas in the held film, in VASP, 10 runs (110 atoms): 848 to 1,771 s each on 16 vCPUs (AMD EPYC, Intel Xeon)."]}